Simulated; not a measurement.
{"formula": "TlHgIrF6", "space_group": "P-31c", "property": "Bader charges", "method": {"name": "r²SCAN, with Bader's analysis of the density", "program": "our DFT code", "known_error": "In our tests on over 100 crystals, our DFT code's and VASP's mean charges of an element differed by 0.01 e in the median, and by about 0.3 e at most, in perchlorates, where our DFT code's match a calculation with all the electrons."}, "notes": ["A Bader charge is not an oxidation state: in a salt it's usually smaller, and in an alloy it also counts how the atoms share the space.", "Our own script averages the atoms' charges, and gives any maximum of the density on a bond between two like atoms of a non-metal or metalloid to those atoms.", "The values leave out spin–orbit coupling.", "The remaining notes are on the crystal's structure and ground state.", "In our tests on compounds of Rh, Ir, Pd, Pt or Au with oxygen or a halogen, the gap in r²SCAN was typically 30 to 50% narrower than HSE06's, which may itself be too wide.", "With spin–orbit coupling a gap in r²SCAN is usually too narrow, so it needn't be nearer the real one than the gap without."], "values": {"mean_charges_e": {"Tl": 0.95, "Hg": 1.21, "Ir": 1.8, "F": -0.66}, "mean_basin_volumes_Å3": {"Tl": 31.7, "Hg": 21.6, "Ir": 14.2, "F": 15.6}}, "structure": {"cell": {"a": 6.008, "c": 10.656}, "sites": [["Tl", "2b", 0, 0, 0], ["Hg", "2c", "1/3", "2/3", 0.25], ["Ir", "2d", "2/3", "1/3", 0.25], ["F", "12i", 0.0454, 0.3875, 0.6529]], "relaxed_in": "r²SCAN", "starting_structure": "a calculated one from the Alexandria database"}, "ground_state": {"method": "r²SCAN", "program": "our DFT code", "energy_above_hull_meV_per_atom": 44, "magnetic_order": "none"}, "notes_on_the_results": {"notes": ["The basins leave out 3% of the cell, where the density is under 0.001 electrons per bohr³."]}, "run_times": {"this_property": ["Our DFT code, r²SCAN single point with Bader charges (18 atoms, 144 k-points): 34 s on 4 vCPUs (Intel Xeon)."]}}